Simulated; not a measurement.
{"formula": "Sr2AgSn6", "space_group": "Amm2", "property": "Mössbauer parameters", "of": {"nucleus": "119Sn"}, "method": {"name": "r²SCAN", "program": "dft", "known_error": "In our tests its isomer shifts missed 27 measured ones by 0.12 mm/s on average, and its splittings were typically a quarter off, and too large for tin(II)."}, "notes": ["The parameters are for atoms at rest. Velocities are for the γ ray of 23.87 keV. The splitting has the sign of eQVzz, for the excited level's tabulated quadrupole moment Q of −132 mb (Stone, IAEA, INDC(NDS)-0833, 2021). A site's number counts its element's sites in the structure's order.", "The isomer shift is against CaSnO₃ or SnO₂, from the density at the nucleus by a straight line that is fitted to the measured shifts of 27 sites. How well it ranks similar crystals hasn't been tested.", "Spin–orbit coupling is left out, which can move the gradients at and beside Sn. In our tests it moved some heavy elements' by next to nothing, and Bi's in Bi₂Se₃ by over half.", "Where the asymmetry is near 1, the signs and Vzz's axis say little.", "The remaining notes are on the crystal's structure and ground state.", "r²SCAN puts grey tin, the reference for Sn, about 0.1 eV per atom too far below white tin, the metal (against the real difference in Mehl et al., arXiv:2010.07168). So a metal's formation energy can be about 0.1 eV too high for each Sn atom, as our fit to measured intermetallics also finds, with a wide scatter. That changes its energy above the hull only where elemental Sn is a competing phase."], "values": {"sites": {"Sn1": {"isomer_shift_mm_per_s": 2.2, "quadrupole_splitting_mm_per_s": 1.08, "Vzz_1e21_V_per_m2": -12.9, "asymmetry": 0.29, "Vzz_axis": "along c (towards a neighbouring Sn)"}, "Sn2": {"isomer_shift_mm_per_s": 2.44, "quadrupole_splitting_mm_per_s": 0.62, "Vzz_1e21_V_per_m2": -6.81, "asymmetry": 0.79, "Vzz_axis": "along c (towards a neighbouring Sn)"}, "Sn3": {"isomer_shift_mm_per_s": 2.2, "quadrupole_splitting_mm_per_s": 1.06, "Vzz_1e21_V_per_m2": -12.3, "asymmetry": 0.54, "Vzz_axis": "along c (towards a neighbouring Sn)"}, "Sn4": {"isomer_shift_mm_per_s": 2.42, "quadrupole_splitting_mm_per_s": 0.66, "Vzz_1e21_V_per_m2": -6.99, "asymmetry": 0.97, "Vzz_axis": "along c (towards a neighbouring Sn)"}, "Sn5": {"isomer_shift_mm_per_s": 1.85, "quadrupole_splitting_mm_per_s": -0.5, "Vzz_1e21_V_per_m2": 5.51, "asymmetry": 0.77, "Vzz_axis": "along b"}, "Sn6": {"isomer_shift_mm_per_s": 2.23, "quadrupole_splitting_mm_per_s": 1.04, "Vzz_1e21_V_per_m2": -12.2, "asymmetry": 0.39, "Vzz_axis": "along a"}}, "mean_isomer_shift_mm_per_s": 2.22}, "structure": {"cell": {"a": 4.624, "b": 4.53, "c": 25.305}, "sites": [["Sr", "2a", 0, 0, 0], ["Sr", "2a", 0, 0, 0.3368], ["Ag", "2b", 0.5, 0, 0.554], ["Sn", "2a", 0, 0, 0.6177], ["Sn", "2a", 0, 0, 0.7314], ["Sn", "2b", 0.5, 0, 0.1188], ["Sn", "2b", 0.5, 0, 0.2325], ["Sn", "2b", 0.5, 0, 0.4477], ["Sn", "2b", 0.5, 0, 0.8796]], "relaxed_in": "r²SCAN", "starting_structure": "a calculated one from the Alexandria database"}, "ground_state": {"method": "r²SCAN", "program": "dft", "energy_above_hull_meV_per_atom": 55, "magnetic_order": "none"}, "notes_on_the_results": {"notes": ["At Sn5, a coarser mesh of k-points changes the quadrupole splitting by 0.02 mm/s.", "By Löwdin's projections, Sn1's valence shell holds 1.48 s and 2.69 p electrons, of which the p orbital along the axis of Vzz holds 0.99 electrons, and the two across it 0.85 each on average; Sn3's valence shell holds 1.49 s and 2.68 p electrons, of which the p orbital along the axis of Vzz holds 0.99 electrons, and the two across it 0.85 each on average; Sn6's valence shell holds 1.40 s and 2.78 p electrons, of which the p orbital along the axis of Vzz holds 1.09 electrons, and the two across it 0.85 each on average. These counts move charge from anions to cations, so they compare only between sites with like neighbours, and to about 0.03 electron. In our tests such counts followed large changes of a gradient, but not always those of about 10%. In a few test crystals an s electron was worth about +3.6 mm/s of shift, and a p electron −0.4."]}, "run_times": {"this_property": ["r²SCAN single point with electric field gradients, 2 runs (9 atoms): 20 s (720 k-points) and 38 s (1,620 k-points) on 16 vCPUs (AMD EPYC).", "r²SCAN single point (9 atoms, 432 k-points): 69 s on 4 vCPUs (AMD EPYC).", "Together these used 20 vCPU-minutes."]}}